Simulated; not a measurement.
{"formula": "K3Tl2CaO6", "space_group": "C2/m", "property": "effective masses", "method": {"name": "r²SCAN without spin–orbit coupling or phonons, as the bare bands' conductivity masses, averaged over each edge's carriers at 300 K", "program": "The DFT code and BoltzTraP2 26.3.1", "known_error": "We have no test on magnets, whose masses depend strongly on the functional."}, "notes": ["A carrier's mass is the harmonic mean over directions.", "The distance to the next band is the least at one k-point, among the states within 0.1 eV of the edge.", "A density-of-states mass is that of one band with both spins which would hold as many carriers.", "The moments are held in their order, which a real crystal may have lost at 300 K. Another order, even of nearly the same energy, can halve or double a heavy mass.", "Coordinates of k are in the reciprocal axes of the conventional cell.", "The remaining notes are on the crystal's structure and ground state.", "By the formula's charges, its anions' p bands have holes, which r²SCAN tends to spread too far. A real crystal would probably trap those, on single anions or between two, and so have a wider gap.", "r²SCAN can choose the wrong magnetic order, or give one to a crystal that really has none."], "caution": "Some of these results are doubtful; see the notes after them.", "values": {"electron_mass_mₑ": 1.3, "electron_masses_by_direction_mₑ": {"along b": 0.55, "at 5° from [101]": 2.6, "along [10−1]": 24}, "electron_density_of_states_mass_mₑ": 2.9, "effective_density_of_conduction_states_at_300_K_per_cm3": 1.3e+20, "conduction_bottom_at": "near k = (0, 0.5, 0.5)", "distance_to_the_next_conduction_band_of_its_spin_eV": 2.54, "distance_to_the_conduction_bottom_of_the_other_spin_eV": 1.84, "hole_mass_mₑ": 2.9, "hole_masses_by_direction_mₑ": {"along b": 2.2, "at 19° from a": 2.5, "at 19° from the normal to the ab plane": 6.0}, "hole_density_of_states_mass_mₑ": 6.3, "effective_density_of_valence_states_at_300_K_per_cm3": 3.9e+20, "valence_top_at": "zone-boundary point k = (0.5, 0.5, 0)", "distance_to_the_next_valence_band_of_its_spin_eV": 0.0, "distance_to_the_valence_top_of_the_other_spin_eV": 0.28}, "structure": {"cell": {"a": 6.067, "b": 10.164, "c": 6.502, "beta": 108.83}, "sites": [["K", "2a", 0, 0, 0], ["K", "4g", 0, 0.3353, 0], ["Tl", "4h", 0, 0.1698, 0.5], ["Ca", "2d", 0, 0.5, 0.5], ["O", "4i", 0.2146, 0, 0.69], ["O", "8j", 0.2308, 0.3263, 0.6999]], "relaxed_in": "r²SCAN", "starting_structure": "a calculated one from the Alexandria database"}, "ground_state": {"method": "r²SCAN", "program": "dft", "energy_above_hull_meV_per_atom": 64, "magnetic_order": "ferromagnetic", "kind_of_order_is_decided_in_this_method": false}, "notes_on_the_results": {"notes": ["The conduction band comes within 0.02 eV of its bottom at the zone-boundary point k = (0.5, 0.5, 0) too.", "The gap of these bands, 0.12 eV, is well under HSE06's, 0.57, so their edges may be other states than the real ones, or have other shapes.", "The remaining notes are on the crystal's structure and ground state.", "The magnetic order is undecided, since the lowest states are too close to rank with confidence.", "The gap depends on the order: in r²SCAN and on the same k-points, another state, with opposed spins and no net moment, has a gap that is 0.13 eV wider."]}, "run_times": {"this_property": ["r²SCAN single point with band energies, 6 runs (12 atoms, 240 k-points, spin-polarised): from 14 s (bands at 1 k-point) to 57 s (bands at 320 k-points) on 16 vCPUs (Intel Xeon), summing to 3.7 min.", "BoltzTraP2, band interpolation and Boltzmann transport (12 atoms, 9 bands, 613 irreducible k-points): 9 s on 4 vCPUs (Intel Xeon).", "Together these used 60 vCPU-minutes."]}}